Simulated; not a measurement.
{"property": "binding of a point defect to a dislocation", "host": "GaSb", "host_structure": "zinc-blende", "dislocation": "30° Shockley partial", "burgers_vector": "1/6⟨112⟩, 2.50 Å long", "line": "⟨110⟩", "glide_plane": "{111}", "core": "Sb core", "form": "glide set, with its core atoms paired along the line", "defect": "Cr in place of Ga", "series": ["Substitutes for Ga, and its vacancy, at the 30° Shockley partial (Sb core) in GaSb, by defect", "Cr in place of Ga at the dislocations of GaSb, by dislocation"], "definition": "The defect's energy in the perfect crystal less that at its best place found at the core, each over the same cell without it, so that a positive value means attraction. The defect is defined by the atoms added and removed, and may take any shape. The main value has the Fermi level at the middle of each method's own gap, and on each side the charge that HSE06 makes stable there, among those found. The cores' own bands keep their filling.", "cell": "A periodic cell of 576 atoms, 17.3 Å long along the line, has two straight dislocations of opposite sign, joined by a ribbon of intrinsic stacking fault. Each lies 21 Å from the nearest other, and the cell was strained to cancel its mean stress, except along the line. The two cores are chemically unlike, and can carry opposite charges, which shifts each one's electrostatic potential. One dislocation takes the defect.", "method": "Plane-wave PAW DFT in our DFT code, at 0 K, with no vibrations or spin–orbit coupling. Every run has a cutoff of 330 eV (the middle of its fade, and below the program's default for many elements), with our DFT code's larger frozen core for Sb, and Gaussian smearing of 0.01 eV. r²SCAN relaxed the structures, at its own lattice. The values in HSE06 and a dielectric-dependent r²SCAN hybrid (6.4% exact exchange, which is 1/ε∞ in r²SCAN) are single points on those. Each supercell's energy follows our DFT code's search for lower electronic states, magnetic ones included. The reference is a perfect supercell of 576 atoms with the same length along the line. Forces are under 0.02 eV/Å, at the k-point (¼, ¼, ¼). Charged cells have Kumagai and Oba's correction, with r²SCAN's static permittivity (a mean of 16.8), and the two cells are aligned by the potential at the atoms farthest from the cores. A charge counts only where our own test finds its carriers bound to the defect, and not spread through the cell or along a core. A carrier that only a hybrid's own relaxation would trap is missed.", "search": "At the core the learned potential PET-OMat made 68 relaxations, from unlike sites and from random leaps. At each charge of the main search another learned potential relaxed 48 starts. DFT relaxed 16 structures: the lowest of those and some sites picked for their strain or bonding, and at other charges its own lowest and some with a bond opened. The perfect crystal was searched likewise, with 9 in DFT.", "known_errors": "This kind of calculation missed its small check against measurements. In Si, r²SCAN binds neutral O 44% and neutral B 90% more strongly than measured, and neutral Au 53% more weakly, though measurements average over sites. A weaker check of sites, mostly against images of nitride alloys, passed with 9 of 10: in eight cases in GaN, AlN and diamond (four from one experiment) r²SCAN puts the solute on the observed side of the core, as its size alone would, and in GaN it picks the dislocation that gathers more Al, but not the one that gathers more Mg. Binding energies in other hosts, and the charge levels, are unchecked. In 15 repeats, a cell with 1.8 times the atoms changed r²SCAN's binding by 0.025 eV (3%) on average, and by up to 0.08 eV (20%) for a charged dopant in GaAs. In 5, a longer line changed it by 0.016 eV (1%) on average. In 29 random cases, two searches from different seeds, one twice as wide and neither with exchanges of atoms, gave main values within 0.05 eV in 25. For a vacancy and an interstitial in SiC they differed by 0.6 and 0.7 eV (19 and 66%). In 6 cases the energy at some charge differed by over 0.1 eV, so the other charges and the levels are less sure. On 67 bindings in 14 semiconductors, r²SCAN in VASP differed by 0.024 eV (2%) on average, and at most by 0.18 eV (43%), for Cu in InP. That leaves out five in which VASP ended in another spin state, and those in which it gave no value. In 58 tests of r²SCAN, PBEsol and RPBE on small cells, these settings gave forces within 0.5% of those at 600 eV with the default cores.", "doubts": ["A charged defect's binding here includes the electrostatic potential of a charged line, which depends on the distance to the other core, and in a real crystal on its screening.", "Some of these results are doubtful; see the notes after them."], "charge": {"at_the_core": -1, "in_the_perfect_crystal": -1}, "binding_energy_eV": {"r²SCAN": 0.92, "HSE06": 0.99, "dielectric-dependent r²SCAN hybrid": 0.96}, "agreement": "All find attraction. They span 0.07 eV, or 7% of their mean size.", "by_charge": {"+1": {"r²SCAN at the core": "leaves holes in a band", "r²SCAN in the perfect crystal": "4 Sb at 2.66 Å, 2.0 μB"}, "0": {"r²SCAN at the core": "4 Sb at 2.65–2.68 Å, 3.0 μB, and metastable, as freeing carriers to a band gains 0.35 eV", "r²SCAN in the perfect crystal": "4 Sb at 2.65–2.67 Å, 3.0 μB"}, "−1": {"r²SCAN at the core": "4 Sb at 2.69–2.70 Å, 4.0 μB", "r²SCAN in the perfect crystal": "4 Sb at 2.67 Å, 4.0 μB", "binding_eV": {"r²SCAN": 0.92, "HSE06": 0.99}}, "−2": {"r²SCAN at the core": "4 Sb at 2.68–2.70 Å, 5.0 μB, but not stable while the clean core is neutral, so the core itself may hold these carriers", "r²SCAN in the perfect crystal": "4 Sb at 2.65 Å, 5.0 μB, and metastable, as freeing carriers to a band gains 0.19 eV"}}, "charge_levels": {"about": "Transitions between the charges that count, in eV above the perfect crystal's valence edge, so with no shallow, hydrogen-like ones. HSE06 has only the charges that r²SCAN makes stable, or nearly so, in or near its gap, at the core or in the crystal. The core's are given only within the window in which the clean core stays neutral, as judged by the clean array's bands and by opening a bond to trap two carriers.", "r²SCAN": {"crystal's_gap": 0.42, "in_the_perfect_crystal": {"+1/0": 0.01, "0/−1": 0.23}, "window": [0.09, 0.36], "at_the_core": "none found", "binding_eV_with_the_Fermi_level_at_the_window's_ends": [0.79, 0.92]}, "HSE06": {"crystal's_gap": 0.78, "in_the_perfect_crystal": {"0/−1": 0.17}, "window": [0.1, 0.65], "at_the_core": "none found", "binding_eV_with_the_Fermi_level_at_the_window's_ends": [0.92, 0.99]}}, "by_place": {"about": "r²SCAN's binding at each unlike place that it relaxed, with the charge 0 there and in the perfect crystal. It leaves out 3 where the defect didn't hold that charge or the other dislocation changed, which may be lower.", "columns": ["x from the core's middle (Å)", "y", "the clean site's volume (% over the crystal's)", "nearest atoms", "binding (eV)"], "rows": [[2.3, 0.1, -0.8, "4 Sb at 2.65–2.68 Å", 0.35], [1.1, -7.4, -2.6, "4 Sb at 2.63–2.65 Å", 0.14], [-8.9, -10.8, 0.1, "4 Sb at 2.65–2.67 Å", 0.03, "between the dislocations"]]}, "structures_in_r²SCAN": {"about": "Of the main states. Atoms are given in Å from the guest, with z along the line, and at the core y normal to {111}. The crystal's nearest neighbours are 2.66 Å apart. A Löwdin charge depends on its basis, and suits only a comparison of the two places.", "clean_core": {"period_ang": 8.67, "in_8.67_ang_of_line": {"rings_of_3_4_5_or_7_atoms": {"5": 3}, "atoms_without_their_four_usual_neighbours": {"Sb bonded to 3 Ga and 1 Sb": 2}}, "shortest_and_longest_bonds_ang": {"Ga–Sb": [2.61, 2.76], "Sb–Sb": [2.93, 2.93]}, "least_and_greatest_bond_angle_deg": [92, 123]}, "at_the_core": {"ang_from_the_core's_middle": 2.4, "side": "level with its middle", "clean_site's_Voronoi_volume_percent_over_the_crystal's": 7.0, "clean_site's_neighbours": {"Sb": 4}, "electron's_potential_energy_at_the_clean_site_over_the_far_atoms'_eV": -0.22, "nearest_atoms": "4 Sb at 2.69–2.70 Å", "ang_off_its_site": 0.02, "host_atoms_that_moved_over_0.3_bonds": 0, "Lowdin_charge_e": 0.72, "moment_added_to_the_cell_muB": 4.0, "guest's_Hirshfeld_moment_muB": 3.85, "charge_correction_eV": 0.04, "atoms": ["Cr 0.00 0.00 0.00", "Sb 0.41 2.56 0.74", "Sb -1.41 -1.07 -2.03", "Sb -1.30 -0.85 2.20", "Sb 2.21 -1.03 -1.16", "Ga -0.92 3.43 -1.46", "Ga -0.19 -0.05 -4.14", "Ga 2.18 -3.60 -0.43", "Ga -3.82 -0.04 -1.91", "Ga -1.48 -3.52 2.11", "Ga -3.78 -0.01 2.43", "Ga -0.25 0.02 4.50", "Sb 0.28 2.57 -3.70", "Sb -0.29 -4.50 -0.11", "Ga -1.54 -3.68 -2.27", "Ga -0.96 3.55 2.77", "Ga 2.90 3.48 0.98", "Ga 4.60 -0.04 -0.77", "Sb -3.50 2.61 -1.63", "Sb 2.20 -1.15 -4.04"]}, "in_the_perfect_crystal": {"nearest_atoms": "4 Sb at 2.67 Å", "ang_off_its_site": 0.01, "host_atoms_that_moved_over_0.3_bonds": 0, "Lowdin_charge_e": 0.75, "moment_added_to_the_cell_muB": 4.0, "guest's_Hirshfeld_moment_muB": 3.79, "charge_correction_eV": 0.04, "atoms": ["Cr 0.00 0.00 0.00", "Sb 1.24 -0.98 -2.15", "Sb -0.05 2.66 0.10", "Sb 1.33 -0.84 2.15", "Sb -2.53 -0.85 -0.08", "Ga -1.24 3.53 -2.10", "Ga 3.71 -0.04 -2.15", "Ga 1.28 -3.48 2.17", "Ga -3.74 0.00 2.11", "Ga 0.02 -0.04 -4.30", "Ga 2.45 3.53 0.04", "Ga -2.51 -3.49 -0.02", "Ga 0.05 0.00 4.31", "Ga -3.83 -0.01 -2.19", "Ga 1.28 -3.59 -2.22", "Ga 3.81 -0.01 2.23", "Ga -1.27 3.61 2.21"]}}, "notes_on_the_results": {"doubts": ["Our DFT code warned of gap_may_close in HSE06 and the dielectric-dependent r²SCAN hybrid."]}, "run_times": ["r²SCAN relaxation of the host alone in the dipole's cell, with a search for lower electronic states, in our DFT code (576 atoms): 65 s on one H100.", "a search of a defect's sites and shapes, with the learned potential PET-OMat, 2 runs (576 atoms): 149 to 186 s each on 16 vCPUs (AMD EPYC, Intel Xeon).", "r²SCAN relaxation of the defect in the dipole's cell, with a search for lower electronic states, in our DFT code, 16 runs (576 atoms): 107 to 280 s each on one H100.", "relaxations with a learned potential, and not DFT, 8 runs (576 atoms): 3 to 9 s each on one shared H100.", "HSE06 single point of the defect in the dipole's cell, with a search for lower electronic states, in our DFT code, 5 runs (576 atoms): 207 to 479 s each on one H100.", "HSE06 single point of the host alone in the dipole's cell, with a search for lower electronic states, in our DFT code (576 atoms): 136 s on one H100.", "r²SCAN relaxation of carriers that the clean core traps, in the dipole's cell, with a search for lower electronic states, in our DFT code, 2 runs (576 atoms): 65 to 72 s each on one H100.", "HSE06 single point of carriers that the clean core traps, in the dipole's cell, with a search for lower electronic states, in our DFT code (576 atoms): 144 s on one H100.", "dielectric-dependent r²SCAN hybrid single point of the defect in the dipole's cell, with a search for lower electronic states, in our DFT code (576 atoms): 459 s on one H100.", "dielectric-dependent r²SCAN hybrid single point of the host alone in the dipole's cell, with a search for lower electronic states, in our DFT code (576 atoms): 178 s on one H100.", "r²SCAN relaxation of the host alone in the perfect supercell, with a search for lower electronic states, in our DFT code (576 atoms): 57 s on one H100.", "r²SCAN relaxation of the defect in the perfect supercell, with a search for lower electronic states, in our DFT code, 9 runs (576 atoms): 101 to 221 s each on one H100.", "HSE06 single point of the defect in the perfect supercell, with a search for lower electronic states, in our DFT code, 4 runs (576 atoms): 277 to 471 s each on one H100.", "HSE06 single point of the host alone in the perfect supercell, with a search for lower electronic states, in our DFT code (576 atoms): 136 s on one H100.", "dielectric-dependent r²SCAN hybrid single point of the defect in the perfect supercell, with a search for lower electronic states, in our DFT code (576 atoms): 412 s on one H100.", "dielectric-dependent r²SCAN hybrid single point of the host alone in the perfect supercell, with a search for lower electronic states, in our DFT code (576 atoms): 161 s on one H100."]}